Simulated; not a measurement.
{"material": "ZrO2 with La on 12.5% of the cation sites, Ge on 6.25% of the cation sites and compensating vacancies on 3.12% of the O sites, stress-free", "series": ["Fluorite oxides with 4 La on cation sites, 2 Ge on cation sites and 2 anion vacancies, in a cell of 32 formula units, stress-free: the host changes", "ZrO2 with 4 X on cation sites, 2 Ge on cation sites and 2 anion vacancies, in a cell of 32 formula units, stress-free: the element X changes", "ZrO2 with 4 La on cation sites, 2 X on cation sites and 2 anion vacancies, in a cell of 32 formula units, stress-free: the element X changes", "ZrO2 with 2n La on cation sites, n Ge on cation sites and n anion vacancies, in a cell of 32 formula units, stress-free: the number n changes"], "method": "Plane-wave PAW DFT in our DFT code, with static nuclei, in a neutral periodic cell of 32 formula units, Zr26La4Ge2O62. Structures were searched with the learned potential PET-MAD, which also proposed the steps, and relaxed on r²SCAN+rVV10's forces at the k-point (¼, ¼, ¼). Values in r²SCAN, PBEsol and LDA are each relaxed again in that functional, on its own lattice, and HSE06's are single points on the r²SCAN+rVV10 structures. Energies, gaps and charges are taken on four k-points that include Γ, after a search for lower electronic states, which also tries spin in the main method, and in the others if the gap is narrow. A gap is between the last filled and the first empty level there, a defect's included. The smooth cutoff is centred at 570 eV, or 510 eV in HSE06. The cell's edges are free and its angles held, but for the monoclinic phase's own. The polar phase's long axis is a, its polar and spacer layers alternate along b, and its polar axis is c. Space groups are those of the pure oxides. Each phase was tested for a plateau by relaxing its atoms further, towards 0.001 eV/Å, and then its cell if they moved, and any fall of over 0.5 meV per formula unit was kept. The cations are in one fixed quasi-random arrangement. Coordinations are Hoppe's effective ones, with their weighted bond lengths. PET-MAD tried each compensating vacancy or guest anion on each site in turn, separately in each stress-free phase. With several such vacancies that reaches only a few of their arrangements, so a phase's lowest one may lie several to tens of meV per formula unit under the one that is given. The search for the tetragonal phase leans against forms in which Hf and Zr lose their eighth bond, and of two searches for a sevenfold phase, one that keeps it whole is preferred to one that half collapses. Two cells' levels are lined up by the mean electrostatic potential at their O atoms. There is no vibrational, surface or interface energy.", "known_errors": ["The checks against measurements give mean differences, for r²SCAN+rVV10 unless another method is named. Our marks were set beforehand. A value's is in brackets, and changes between compositions or stresses have to be within 50% of their size, with 80% going the right way.", "The polar phase's lattice constants, against measured ones of HfO2 with Ce, Y or Zr and of ZrO2: 0.6% off on 16 values (mark 1%). This met our marks.", "The HSE06 gap, against a film of Hf0.5Zr0.5O2: 6% too high on 1 value (mark 10%). This met our marks.", "The tetragonal phase's energy over the monoclinic's at 0 K, against the heats of that change in hot HfO2 and ZrO2: 28% too high on 2 values (mark 30%); the change is 98% off. This missed our marks.", "Whether the dopants with which one lab found a high remanent polarisation (Y, La, Sr, Ba, Nd, Sm and Er) favour polar over monoclinic HfO2, at 6.25%, more than those with a low one (Al, Ga, In, Mg, Co and Ni): 42 of 42 pairs go the right way. This met our marks. The order within either group wasn't tested.", "Which way HfO2's phases move with more Y, Sr, Ba, Mg or Ce, against experiment: 5 of 6 go the right way. This met our marks. The wrong one is Mg's.", "Other dopants weren't checked, nor the effects of vacancies or strain.", "VASP's r²SCAN+rVV10 differs by 6% on 23 energies (of 36 meV per formula unit on average).", "In undoped crystals, on 33 energies (of 47 meV per formula unit on average), the differences from the RPA are 6% for r²SCAN+rVV10, 33% for r²SCAN, 13% for PBEsol, 35% for LDA and 50% for HSE06.", "A doped cell's stress-free phases are searched twice, the second time harder. So a lower form may remain.", "Another quasi-random arrangement of the dopants changed 84 energies between phases by 24% on average, and 28 meV per formula unit at most."], "doubts": ["Some of these results are doubtful; see the notes after them."], "energy_over_the_polar_phase_meV_per_formula_unit": {"monoclinic (P2₁/c)": {"r²SCAN+rVV10": 6.9, "PBEsol": -9.5, "HSE06": -8.3, "methods_agree_on_the_sign": "no among these, but the polar phase isn't kept in LDA, and there is no value in r²SCAN"}, "antipolar orthorhombic (Pbca)": {"r²SCAN+rVV10": -5.8, "PBEsol": -3.3, "HSE06": 2.2, "methods_agree_on_the_sign": "no among these, but the polar phase isn't kept in LDA, and there is no value in r²SCAN"}, "tetragonal (P4₂/nmc)": {"r²SCAN+rVV10": -60.5, "r²SCAN": -52.6, "PBEsol": -57.2, "HSE06": -52.2, "methods_agree_on_the_sign": "yes among these, but the polar phase isn't kept in LDA"}}, "lowest_of_these": {"r²SCAN+rVV10": "tetragonal", "r²SCAN": "tetragonal", "PBEsol": "tetragonal", "HSE06": "tetragonal"}, "r²SCAN+rVV10_over_the_polar_phase_in_two_other_quasi_random_arrangements_searched_once_meV_per_formula_unit": [{"antipolar": 13.0, "tetragonal": -64.0}, {"monoclinic": 9.5, "antipolar": -15.0, "tetragonal": -103.2}], "changes": {"from": "ZrO2, stress-free", "the monoclinic (P2₁/c) phase's energy over the polar phase's, in meV per formula unit": {"r²SCAN+rVV10": 41.1, "PBEsol": 43.2, "HSE06": 54.4, "methods_agree_on_the_sign": "yes among these, but the polar phase isn't kept in LDA, and there is no value in r²SCAN"}, "the antipolar orthorhombic (Pbca) phase's energy over the polar phase's, in meV per formula unit": {"r²SCAN+rVV10": 8.0, "PBEsol": 7.9, "HSE06": 9.6, "methods_agree_on_the_sign": "yes among these, but the polar phase isn't kept in LDA, and there is no value in r²SCAN"}, "the tetragonal (P4₂/nmc) phase's energy over the polar phase's, in meV per formula unit": {"r²SCAN+rVV10": -87.3, "r²SCAN": -83.0, "PBEsol": -83.2, "HSE06": -83.9, "methods_agree_on_the_sign": "yes among these, but the polar phase isn't kept in LDA"}, "the polar phase's gap, in eV": {"r²SCAN+rVV10": -0.53, "r²SCAN": -0.49, "PBEsol": -0.65, "HSE06": -0.54, "methods_agree_on_the_sign": "yes among these, but the polar phase isn't kept in LDA"}, "the polar phase's last filled and first empty levels, in eV": {"HSE06": [0.05, -0.48]}}, "phases": {"polar orthorhombic (Pca2₁)": {"search": "PET-MAD relaxed 355 starts, of which 130 kept this phase, and r²SCAN+rVV10 refined 18.", "r²SCAN+rVV10": {"a_b_c_A": [5.322, 5.144, 5.16], "volume_per_cation_site_A3": 35.31, "by_element": {"La": {"coordination": 6.8, "bond_A": 2.413, "bader_charge_e": 2.16}, "Zr": {"coordination": 6.3, "bond_A": 2.134, "bader_charge_e": 2.68}, "Ge": {"coordination": 4.4, "bond_A": 1.825, "bader_charge_e": 2.46}, "O": {"coordination": 2.9, "bond_A": 2.109, "bader_charge_e": -1.34}}, "mean_anion_shifts_from_fluorite_A": {"tetragonal_along_a": 0.338, "polar_along_c": 0.204, "antipolar_along_c": 0.225}, "rms_shift_from_the_pure_phase_A": 0.28}, "r²SCAN": {"a_b_c_A": [5.349, 5.154, 5.174]}, "PBEsol": {"a_b_c_A": [5.3, 5.133, 5.149]}, "gap_eV": {"r²SCAN+rVV10": 3.87, "r²SCAN": 3.91, "PBEsol": 3.22, "HSE06": 4.98}, "lowest_sites_found": [{"what": "anion vacancy", "bonded_sites": ["Ge", "Ge", "Zr"], "nearest_dopant_A": 2.1, "nearest_vacancy_A": 5.2}, {"what": "anion vacancy", "bonded_sites": ["La", "Zr", "Zr", "Zr"], "nearest_dopant_A": 2.2, "nearest_vacancy_A": 5.2}]}, "monoclinic (P2₁/c)": {"search": "PET-MAD relaxed 259 starts, of which 188 kept this phase, and r²SCAN+rVV10 refined 18.", "r²SCAN+rVV10": {"a_b_c_A": [5.296, 5.204, 5.263], "angles_deg": [90.0, 90.0, 98.5], "volume_per_cation_site_A3": 35.87, "by_element": {"La": {"coordination": 6.4, "bond_A": 2.381, "bader_charge_e": 2.15}, "Zr": {"coordination": 6.5, "bond_A": 2.14, "bader_charge_e": 2.67}, "Ge": {"coordination": 5.3, "bond_A": 1.892, "bader_charge_e": 2.5}, "O": {"coordination": 3.1, "bond_A": 2.125, "bader_charge_e": -1.34}}}, "PBEsol": {"a_b_c_A": [5.311, 5.208, 5.244], "angles_deg": [90.0, 90.0, 99.0]}, "LDA": {"a_b_c_A": [5.24, 5.159, 5.213], "angles_deg": [90.0, 90.0, 98.7]}, "gap_eV": {"r²SCAN+rVV10": 3.93, "PBEsol": 3.36, "LDA": 3.41, "HSE06": 5.03}, "last_filled_and_first_empty_levels'_shifts_from_the_polar_phase_eV": {"HSE06": [0.06, 0.1]}, "lowest_sites_found": [{"what": "anion vacancy", "bonded_sites": ["Ge", "La", "Zr"], "nearest_dopant_A": 2.1, "nearest_vacancy_A": 2.6}, {"what": "anion vacancy", "bonded_sites": ["Ge", "La", "Zr"], "nearest_dopant_A": 2.1, "nearest_vacancy_A": 2.6}]}, "antipolar orthorhombic (Pbca)": {"search": "PET-MAD relaxed 299 starts, of which 184 kept this phase, and r²SCAN+rVV10 refined 11.", "r²SCAN+rVV10": {"a_b_c_A": [5.274, 5.125, 5.164], "volume_per_cation_site_A3": 34.9, "by_element": {"La": {"coordination": 7.2, "bond_A": 2.434, "bader_charge_e": 2.15}, "Zr": {"coordination": 6.4, "bond_A": 2.141, "bader_charge_e": 2.68}, "Ge": {"coordination": 4.1, "bond_A": 1.809, "bader_charge_e": 2.49}, "O": {"coordination": 3.0, "bond_A": 2.118, "bader_charge_e": -1.34}}}, "PBEsol": {"a_b_c_A": [5.251, 5.119, 5.152]}, "gap_eV": {"r²SCAN+rVV10": 3.94, "PBEsol": 3.43, "HSE06": 5.07}, "last_filled_and_first_empty_levels'_shifts_from_the_polar_phase_eV": {"HSE06": [0.02, 0.1]}, "lowest_sites_found": [{"what": "anion vacancy", "bonded_sites": ["La", "Zr", "Zr"], "nearest_dopant_A": 2.1, "nearest_vacancy_A": 5.4}, {"what": "anion vacancy", "bonded_sites": ["La", "Zr", "Zr"], "nearest_dopant_A": 2.1, "nearest_vacancy_A": 5.4}]}, "tetragonal (P4₂/nmc)": {"search": "PET-MAD relaxed 171 starts, of which 166 kept this phase, and r²SCAN+rVV10 refined 18.", "r²SCAN+rVV10": {"a_b_c_A": [5.191, 5.195, 5.144], "volume_per_cation_site_A3": 34.68, "by_element": {"La": {"coordination": 7.6, "bond_A": 2.436, "bader_charge_e": 2.15}, "Zr": {"coordination": 6.6, "bond_A": 2.151, "bader_charge_e": 2.69}, "Ge": {"coordination": 4.0, "bond_A": 1.786, "bader_charge_e": 2.49}, "O": {"coordination": 3.0, "bond_A": 2.122, "bader_charge_e": -1.34}}, "rms_shift_from_the_pure_phase_A": 0.33, "share_of_Hf_and_Zr_with_eight_bonds_of_those_that_vacancies_allow": 0.51}, "r²SCAN": {"a_b_c_A": [5.21, 5.205, 5.161]}, "PBEsol": {"a_b_c_A": [5.174, 5.18, 5.13]}, "LDA": {"a_b_c_A": [5.129, 5.139, 5.088]}, "gap_eV": {"r²SCAN+rVV10": 4.22, "r²SCAN": 4.24, "PBEsol": 3.74, "LDA": 3.75, "HSE06": 5.37}, "last_filled_and_first_empty_levels'_shifts_from_the_polar_phase_eV": {"HSE06": [-0.06, 0.33]}, "lowest_sites_found": [{"what": "anion vacancy", "bonded_sites": ["Zr", "Zr", "Zr", "Zr"], "nearest_dopant_A": 4.2, "nearest_vacancy_A": 6.6}, {"what": "anion vacancy", "bonded_sites": ["Zr", "Zr", "Zr", "Zr"], "nearest_dopant_A": 4.4, "nearest_vacancy_A": 6.6}]}, "non-polar orthorhombic (Pbcn)": {"search": "PET-MAD relaxed 387 starts, of which 0 kept this phase, and r²SCAN+rVV10 refined 2.", "not_found": "In r²SCAN+rVV10 it relaxed to a structure nearer to the tetragonal phase. It ended 0.29 Å rms from the pure tetragonal phase, with 2 atoms over 0.7 Å from its sites, and 20% of the way to the antipolar phase. That end lies at -31.2 meV per formula unit from the polar phase."}}, "r²SCAN+rVV10_structure_of_the_polar_phase": {"cell_A": [[10.644, 0.0, 0.0], [0.0, 10.288, 0.0], [0.0, 0.0, 10.32]], "fractional_positions": {"La": "0.0009 0.0079 0.0087; 0.4957 0.4897 0.5013; 0.4940 0.7544 0.7520; 0.7488 0.4854 0.2441", "Zr": "0.0095 0.0051 0.4958; 0.0309 0.2772 0.2694; 0.9876 0.2445 0.7399; 0.0224 0.5066 0.9874; 0.0035 0.5137 0.5099; 0.9794 0.7469 0.2498; 0.9807 0.7476 0.7486; 0.2352 0.0011 0.2571; 0.2291 0.0103 0.7509; 0.2616 0.2393 0.9855; 0.2650 0.2348 0.4976; 0.2357 0.5154 0.7423; 0.2707 0.7427 0.0042; 0.2604 0.7476 0.5014; 0.5323 0.0050 0.0102; 0.5018 0.0049 0.4968; 0.4860 0.2393 0.7551; 0.5135 0.5080 0.9936; 0.4876 0.7343 0.2442; 0.7397 0.9876 0.2683; 0.7321 0.0132 0.7394; 0.7682 0.2480 0.9879; 0.7687 0.2384 0.4931; 0.7406 0.5039 0.7502; 0.7639 0.7334 0.9916; 0.7554 0.7372 0.4985", "Ge": "0.2016 0.5390 0.2720; 0.4971 0.2377 0.2531", "O": "0.1565 0.1530 0.1360; 0.1142 0.1419 0.3835; 0.1345 0.1430 0.6240; 0.1191 0.1540 0.8712; 0.1288 0.4187 0.1611; 0.1635 0.4013 0.3977; 0.0785 0.4043 0.6602; 0.1812 0.4023 0.9103; 0.1461 0.6555 0.1418; 0.1020 0.6393 0.3800; 0.1257 0.6478 0.6257; 0.1135 0.6406 0.8760; 0.0696 0.9121 0.1969; 0.1669 0.9018 0.4263; 0.0586 0.9124 0.6726; 0.1811 0.8977 0.9156; 0.4137 0.1409 0.1353; 0.3496 0.0829 0.3923; 0.3840 0.1233 0.6256; 0.3620 0.1048 0.8786; 0.4004 0.3209 0.3645; 0.3306 0.3605 0.6458; 0.4221 0.3436 0.9243; 0.3966 0.6062 0.1183; 0.3361 0.6089 0.3526; 0.3604 0.6180 0.6227; 0.3601 0.6045 0.8788; 0.3210 0.8483 0.1803; 0.4294 0.8303 0.4290; 0.3106 0.8670 0.6560; 0.4295 0.8514 0.9543; 0.7066 0.1002 0.1065; 0.5972 0.1332 0.3487; 0.6377 0.1577 0.6144; 0.6127 0.1452 0.8763; 0.5691 0.3599 0.1583; 0.6672 0.3777 0.4212; 0.5760 0.4025 0.7089; 0.6888 0.4118 0.9399; 0.6340 0.6402 0.1188; 0.6139 0.6513 0.3713; 0.6474 0.6290 0.6229; 0.6258 0.6298 0.8784; 0.5726 0.9037 0.1817; 0.6702 0.9117 0.4378; 0.5634 0.9440 0.6739; 0.6747 0.8979 0.9100; 0.8676 0.1170 0.3568; 0.8859 0.1094 0.6167; 0.8578 0.1238 0.8614; 0.8870 0.3004 0.1409; 0.9202 0.3656 0.4037; 0.8321 0.3523 0.6513; 0.9316 0.3571 0.8974; 0.9045 0.6114 0.1170; 0.8671 0.6221 0.3810; 0.8843 0.6145 0.6274; 0.8677 0.6035 0.8724; 0.8273 0.8494 0.1575; 0.9082 0.8612 0.4083; 0.8110 0.8473 0.6683; 0.9195 0.8344 0.9119"}}, "notes_on_the_results": {"doubts": ["The cell that is listed as the polar phase is strongly distorted, and lies 27% of the way to the tetragonal phase. The other energies count from it.", "Of two searches for the stress-free polar phase, before any neutral vacancy was added, the less distorted cell was kept, which lay 27% of the way to another phase or variant. The other, at 43%, was 5 meV per formula unit lower in r²SCAN+rVV10.", "In LDA, the polar phase distorted past our own limits for counting it as that phase, or changed its variant. It ended 0.31 Å rms from the pure polar phase, with 6 atoms over 0.7 Å from its sites, and 29% of the way to the tetragonal phase.", "In r²SCAN, the monoclinic phase distorted past our own limits for counting it as that phase. It ended 0.38 Å rms from the pure monoclinic phase, with 7 atoms over 0.7 Å from its sites, and 39% of the way to the polar phase.", "The cell that is listed as the antipolar phase is strongly distorted, and lies 27% of the way to the tetragonal phase.", "In r²SCAN, the antipolar phase distorted past our own limits for counting it as that phase. It ended 0.33 Å rms from the pure antipolar phase, with 5 atoms over 0.7 Å from its sites, and 28% of the way to the tetragonal phase.", "In LDA, the antipolar phase distorted past our own limits for counting it as that phase. It ended 0.39 Å rms from the pure antipolar phase, with 7 atoms over 0.7 Å from its sites, and 38% of the way to the cubic phase.", "The cell that is listed as tetragonal is so only on average. It has distorted with the cell's own period, and only 51% of the Hf and Zr that could have eight bonds keep them. An undistorted tetragonal phase would lie higher."]}, "run_times": ["one phase's search with PET-MAD, and its r²SCAN+rVV10 relaxations in our DFT code, 20 runs (94 atoms): 1,152 to 10,212 s each on 8 vCPUs (AMD EPYC, AMD EPYC 9755, Intel Xeon).", "tighter r²SCAN+rVV10 relaxations of the phases in our DFT code, 11 runs (94 atoms): 76 to 311 s each on 8 vCPUs (AMD EPYC, Intel Xeon).", "r²SCAN+rVV10 single points in our DFT code, with a search for lower electronic states and Bader charges (94 atoms): 3,481 s on 8 vCPUs (Intel Xeon).", "the phases, bands and saddle relaxed again in r²SCAN, in our DFT code, with steps from PET-MAD (94 atoms): 1,080 s on 8 vCPUs (Intel Xeon).", "tighter r²SCAN relaxations of the phases in our DFT code (94 atoms): 246 s on 8 vCPUs (Intel Xeon).", "r²SCAN single points in our DFT code, with a search for lower electronic states (94 atoms): 472 s on 8 vCPUs (Intel Xeon).", "the phases, bands and saddle relaxed again in PBEsol, in our DFT code, with steps from PET-MAD (94 atoms): 807 s on 8 vCPUs (Intel Xeon).", "tighter PBEsol relaxations of the phases in our DFT code (94 atoms): 152 s on 8 vCPUs (AMD EPYC).", "PBEsol single points in our DFT code, with a search for lower electronic states (94 atoms): 192 s on 8 vCPUs (Intel Xeon).", "the phases, bands and saddle relaxed again in LDA, in our DFT code, with steps from PET-MAD (94 atoms): 752 s on 8 vCPUs (Intel Xeon).", "tighter LDA relaxations of the phases in our DFT code (94 atoms): 71 s on 8 vCPUs (AMD EPYC).", "LDA single points in our DFT code, with a search for lower electronic states (94 atoms): 91 s on 8 vCPUs (Intel Xeon).", "HSE06 single points in our DFT code, with a search for lower electronic states (94 atoms): 4,173 s on 16 vCPUs (Intel Xeon).", "r²SCAN+rVV10 single points in our DFT code, with a search for lower electronic states, 2 runs (94 atoms): 194 to 199 s each on 8 vCPUs (Intel Xeon)."]}